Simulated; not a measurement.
{"formula": "La5Se7", "space_group": "C2/m", "property": "orbital make-up of the electronic states", "method": {"name": "r²SCAN+rVV10, with Löwdin's projections of the states", "program": "our DFT code", "known_error": "In our tests on 61 crystals, our DFT code and VASP agreed within 0.05 eV on a centre and 1 point on a share nine times in ten, but another choice of orbitals often changes a share by 10 to 60% of itself, and typically moves a centre by 0.1 eV, or by 0.3 for an early metal's d and 0.7 for a metal's p."}, "notes": ["Our DFT code projects the states on free atoms' orbitals, made orthogonal by Löwdin's method, and our own script averages over energy, so counts and shares are approximate.", "A shell's centre is the mean energy of the middle 80% of its filled states, over all its element's atoms, and its marks are the means around their 10% and 90% points. Its count includes its share of the bonds, so a formally empty shell has one too.", "Energies are from the Fermi level, and states are counted down to −12 eV, or −17 for La 5d and Se 4p. A shell may have gaps between its marks, so its centre is a mean and needn't be a level. Weight in a distant band can pull a mark far out, and the centre too.", "Densities of states are of both spins, and are converged to about 5%, except beside narrow peaks and in dips. Those at the Fermi level are averaged over about 0.1 eV, so beside a steep edge they take in its tail.", "The rest of the states lies in shells that aren't named, such as most elements' outer s, or in no orbital, as between the atoms. Most metals' empty p shells aren't projected on, so their neighbours' counts and shares take in part of that weight.", "The d shell of La is wide enough to take in part of the neighbours' states, so its weight in the filled states and at the Fermi level can be too high.", "The f shell of La is empty in the free atom, so its count is mixed in from other states, and its weight in the filled states and at the Fermi level depends much on the projection.", "These states are calculated without spin–orbit coupling, which would split Se 4p."], "structure": {"cell": {"a": 14.17, "b": 4.189, "c": 12.566, "beta": 105.29}, "sites": [["La", "2a", 0, 0, 0], ["La", "4i", 0.1129, 0, 0.4217], ["La", "4i", 0.3014, 0, 0.1897], ["Se", "2d", 0, 0.5, 0.5], ["Se", "4i", 0.0429, 0, 0.7845], ["Se", "4i", 0.2608, 0, 0.6497], ["Se", "4i", 0.3404, 0, 0.9496]], "relaxed_in": "r²SCAN+rVV10", "starting_structure": "a calculated one, made by putting other elements into a structure from the Materials Project or the Crystallography Open Database and relaxing it with the learned potential PET-OMat"}, "values": {"filled_shells": {"La 5d": {"electrons_per_atom": 1.8, "centre_eV": null, "lower_mark_eV": null, "upper_mark_eV": -1.7}, "La 4f": {"electrons_per_atom": 0.2, "centre_eV": -3.04, "lower_mark_eV": -4.1, "upper_mark_eV": -1.5}, "Se 4p": {"electrons_per_atom": 4.6, "centre_eV": -3.65, "lower_mark_eV": -4.8, "upper_mark_eV": -2.6}}, "states_at_the_fermi_level_per_eV_per_atom": 0.16, "mean_states_per_eV_per_atom_in_ranges_from_the_fermi_level": {"−1.5 to 0 eV": 0.056, "−0.3 to 0 eV": 0.16, "0 to 0.3 eV": 0.18, "0 to 1.5 eV": 1.92}, "shares_at_the_fermi_level_percent": {"La 5d": 77, "La 4f": 13, "Se 4p": 6, "the rest": 4}, "states_at_the_fermi_level_per_eV_per_atom_of_its_element": {"La 5d": 0.29, "La 4f": 0.05, "Se 4p": 0.017}}, "ground_state": {"method": "r²SCAN+rVV10", "program": "our DFT code", "energy_above_hull_meV_per_atom": 35, "magnetic_order": "none"}, "notes_on_the_results": {"notes": ["Part of La 5d lies far down, among the s bands, which pull its lower mark down to −11.2 eV, and can pull its centre too, which comes out at −4.34 eV, so neither is given as a value.", "Within 1.5 eV of the Fermi level the density of states, per eV and atom and averaged over about 0.1 eV, is highest (7.28) at +1.45 eV. Unaveraged, it is under 0.002, as in a gap or a very light band, from about −1.98 to −0.83 eV."]}, "run_times": {"this_property": ["Our DFT code, r²SCAN+rVV10 single point with density of states (12 atoms, 243 k-points, 1,536-point k-mesh for the density of states): 1.7 min on 16 vCPUs (AMD EPYC)."]}}